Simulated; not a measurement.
{"formula": "Y2Pt2In", "space_group": "Cmmm", "property": "relaxed structure and formation energy", "method": {"name": "r²SCAN", "program": "our DFT code", "known_error": "On alloys and other crystals with few anions or none in our tests, it missed measured formation enthalpies by 0.05 eV per atom and volumes by 1.5% on average. Its competing phases and elements may have used any of our builds. Put on one zero, their energies agreed within 0.13 meV per atom in nine of ten, but about one magnetic run in fifty ended in another state."}, "notes": ["A learned potential took the relaxation's first steps, and DFT finished it. No distortion of lower symmetry was looked for, except any that an order of spins or orbitals brings, so the crystal may be unstable against one.", "The values with spin–orbit coupling rest on a further run, with no atom moved. All the others leave it out. In our tests on six compounds, our DFT code and VASP differed by 0.01 eV per atom on average in the coupling's effect on the formation energy.", "The hull is built from a list of measured and predicted phases of these elements, in the same method. Most of those were relaxed by a learned potential and then loosely by DFT, which in a few left the potential's cell as it was.", "In our tests the cohesive energies of 22 transition metals missed by 0.4 eV per atom on average, and a compound carries its elements' errors in proportion.", "The states at the Fermi level are averaged over about 0.1 eV.", "The formation energy is relative to hcp Y (ferromagnetic in r²SCAN, unlike the real metal; the moments lower that metal by about 40 meV per Y atom), fcc Pt and tetragonal In."], "caution": "Some of these results are doubtful; see the notes after them.", "values": {"formation_energy_eV_per_atom": -1.154, "energy_above_hull_meV_per_atom": 62, "cohesive_energy_eV_per_atom": 5.55, "band_gap_eV": 0.0, "states_at_fermi_level_per_eV_per_atom": 0.47, "unenhanced_sommerfeld_coefficient_mJ_per_K2_per_mol_of_atoms": 1.11, "density_g_per_cm3": 9.96, "volume_Å3_per_atom": 22.76, "magnetic_order": "none", "formation_energy_with_spin_orbit_eV_per_atom": -1.13, "band_gap_with_spin_orbit_eV": 0.0, "states_at_fermi_level_with_spin_orbit_per_eV_per_atom": 0.49, "dimensions_of_bonding": 3, "is_polar": false, "nearest_neighbours_Å": {"Pt–In": 2.76, "Y–Pt": 2.88}, "neighbours": {"Y": "6 Pt (4 at 2.88 and 2 at 3.18 Å), 4 In at 3.45 Å and 2 Y at 3.69 Å", "Pt": "1 In at 2.76 Å, 2 Pt at 2.81 Å and 6 Y (4 at 2.88 and 2 at 3.18 Å)", "In": "2 Pt at 2.76 Å (180° apart) and 8 Y at 3.45 Å"}, "shortest_distances_of_other_pairs_Å": {"In–In": 3.69}, "lowest_mixture_of_other_formulas": [{"formula": "YPtIn", "space_group": "P-62m", "share_of_atoms": 0.6, "formation_energy_eV_per_atom": -1.126, "structure_is_from": "the Materials Project"}, {"formula": "YPt", "space_group": "Pnma", "share_of_atoms": 0.4, "formation_energy_eV_per_atom": -1.351, "structure_is_from": "the Materials Project"}], "energy_above_that_mixture_meV_per_atom": 62}, "structure": {"cell": {"a": 4.184, "b": 14.761, "c": 3.685}, "sites": [["Y", "4i", 0, 0.1379, 0], ["Pt", "4j", 0, 0.3133, 0.5], ["In", "2c", 0.5, 0, 0.5]], "relaxed_in": "r²SCAN", "before_relaxation": {"source": "a calculated one from the Alexandria database", "space_group": "Cmmm", "cell": {"a": 4.265, "b": 14.777, "c": 3.67}, "sites": [["Y", "4i", 0, 0.1383, 0], ["Pt", "4j", 0, 0.3128, 0.5], ["In", "2c", 0.5, 0, 0.5]]}}, "notes_on_the_results": {"notes": ["Another structure of this formula, one built by analogy with a form of Ce₂Pt₂In, in space group P4/mbm, lies 32 meV per atom below the crystal. That structure has a formation energy of −1.186 eV per atom and 22.0 Å³ per atom, and is listed with 10 atoms in its primitive cell. On its own mesh of k-points, that structure's gap is zero in r²SCAN.", "The relaxed crystal is itself among the listed phases, one built by analogy with a form of Y₂Ni₂In.", "No lower state came from starting with parallel or opposed spins."]}, "run_times": {"relaxation_and_ground_state": ["The learned potential PET-MAD, first guess at the structure, which DFT may not use (5 atoms): 15 s on 4 vCPUs (AMD EPYC).", "Our DFT code, r²SCAN single point, 12 runs: from 7 s (5 atoms, 270 k-points, light settings) to 32 s (10 atoms, 160 k-points, spin-polarised, light settings) on 4 vCPUs (Intel Xeon), summing to 3.5 min.", "Our DFT code, r²SCAN single point, 2 runs (10 atoms, spin-polarised, light settings): 12 s (192 k-points) and 14 s (168 k-points) on 16 vCPUs (Intel Xeon).", "Our DFT code, r²SCAN relaxation (5 atoms, 320 k-points, 7 steps): 30 s on 4 vCPUs (Intel Xeon).", "Our DFT code, r²SCAN single point with band energies (5 atoms, 384 k-points, bands at 330 k-points): 21 s on 4 vCPUs (Intel Xeon).", "Our DFT code, r²SCAN single point with density of states (5 atoms, 160 k-points, 1,280-point k-mesh for the density of states): 24 s on 4 vCPUs (Intel Xeon).", "Our DFT code, r²SCAN+SOC single point with density of states (5 atoms, 160 k-points, 1,280-point k-mesh for the density of states): 25 s on 16 vCPUs (Intel Xeon).", "Together these used 33 vCPU-minutes."]}}